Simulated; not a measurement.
{"formula": "V6W5Al", "space_group": "Immm", "property": "electric field gradients and quadrupole couplings", "method": {"name": "r²SCAN", "program": "dft", "known_error": "In our tests on 74 crystals, 83 quadrupole couplings of various elements lay typically 10% from the measured ones, and within 25% four times in five, though small ones can be far off."}, "notes": ["The gradients are for atoms at rest. Vzz is the tensor's principal value of largest size. A coupling is the size of eQVzz/h, for the isotope's tabulated quadrupole moment Q (Stone, IAEA, INDC(NDS)-0833, 2021). A site's number counts its element's sites in the structure's order.", "Spin–orbit coupling is left out, which can move the gradients at and beside W. In our tests it moved some heavy elements' by next to nothing, and Bi's in Bi₂Se₃ by over half.", "We haven't compared a gradient at W1, W2 and W3 with measurement, so the known error doesn't cover it."], "values": {"sites": {"V1": {"Vzz_1e21_V_per_m2": 2.79, "asymmetry": 0.64, "isotope": "51V", "quadrupole_coupling_size_MHz": 3.5, "highest_NQR_line_MHz": 0.718}, "V2": {"Vzz_1e21_V_per_m2": 2.26, "asymmetry": 0.38, "isotope": "51V", "quadrupole_coupling_size_MHz": 2.84, "highest_NQR_line_MHz": 0.599}, "W1": {"Vzz_1e21_V_per_m2": 17.7, "asymmetry": 0.08}, "W2": {"Vzz_1e21_V_per_m2": 2.72, "asymmetry": 0.08}, "W3": {"Vzz_1e21_V_per_m2": -5.89, "asymmetry": 0.53}, "Al": {"Vzz_1e21_V_per_m2": 0.29, "asymmetry": 0.1, "Vzz_axis": "along b", "isotope": "27Al", "quadrupole_coupling_size_MHz": 1.03, "highest_NQR_line_MHz": 0.309}}}, "structure": {"cell": {"a": 4.312, "b": 6.13, "c": 13.065}, "sites": [["V", "4g", 0, 0.2414, 0], ["V", "8l", 0, 0.2537, 0.3317], ["W", "2b", 0, 0.5, 0.5], ["W", "4i", 0, 0, 0.1685], ["W", "4j", 0.5, 0, 0.3396], ["Al", "2c", 0.5, 0.5, 0]], "relaxed_in": "r²SCAN", "starting_structure": "a guess, made by putting other elements into another crystal's structure, and relaxing or resizing it with learned potentials"}, "ground_state": {"method": "r²SCAN", "program": "dft", "energy_above_hull_meV_per_atom": 38, "magnetic_order": "none"}, "notes_on_the_results": {"notes": ["By Löwdin's projections, Al's p orbital along the axis of Vzz holds 0.91 electrons, and the two across it 0.92 each on average. These counts move charge from anions to cations, so they compare only between sites with like neighbours, and to about 0.03 electron. In our tests an imbalance of under 0.2 electron followed the gradient poorly.", "At V1, V2, W1, W2 and W3, a coarser mesh of k-points may change the gradient by up to a quarter, or by 0.04 × 10²¹ V/m² where it is small."]}, "run_times": {"this_property": ["r²SCAN single point with electric field gradients, 2 runs (12 atoms): 9 s (540 k-points) and 17 s (1,125 k-points) on 16 vCPUs (AMD EPYC).", "r²SCAN single point (12 atoms, 540 k-points): 14 s on 16 vCPUs (AMD EPYC).", "Together these used 11 vCPU-minutes."]}}